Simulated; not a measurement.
{"formula": "LiTlO", "space_group": "Pmmn", "property": "refractive index and optical absorption", "method": {"name": "r²SCAN+rVV10 by independent particles, moved to HSE06's gap, without excitons, local fields, phonons or spin–orbit coupling", "program": "dft", "known_error": "In our tests on 54 crystals with direct gaps over 1.2 eV, it missed the refractive index measured below the gap by 3% on average, while Abbe numbers were about a quarter too high, and absorption near the edge was often only half the measured."}, "notes": ["Local fields would lower the index and the absorption most for light polarised perpendicular to its layers. In our tests on four layered semiconductors, that index less the one within the layers was 0.2 to 0.6 too high, so a large birefringence may be half the real one, and a small one many times too small or of the wrong sign. If p, d or f levels of Tl form a band edge, spin–orbit coupling mixes them, which can brighten a weak or forbidden transition, though not one that parity forbids, and can shrink the spread between polarisations.", "The onsets share the error of HSE06's gap. In our tests on 150 semiconductors to which it gave 1 to 4 eV, HSE06 missed the measured gap by 0.3 eV on average, and was up to about 1 eV too narrow in ionic ones.", "Coordinates of k are in the reciprocal axes of the conventional cell."], "caution": "The crystal's structure or ground state is in some doubt; see the notes after the results.", "values": {"refractive_index_at_long_wavelengths": 2.73, "electronic_permittivity": 7.44, "refractive_index_at_589_nm": 4.07, "refractive_index_at_589_nm_by_polarisation": {"along a": 3.54, "along b": 5.14, "along c": 3.55}, "birefringence_at_long_wavelengths": 0.207, "birefringence_at_589_nm": 1.6, "abbe_number": null, "onset_of_direct_absorption_at_1_per_μm_eV": 1.62, "onset_above_band_gap_eV": 0.42, "onset_of_direct_absorption_at_10_per_μm_eV": 2.08, "direct_absorption_at_589_nm_per_μm": 15, "efficiency_of_an_ideal_solar_cell_0.5_μm_thick_by_direct_absorption_percent": 20.1}, "structure": {"origin_choice": 2, "cell": {"a": 3.31, "b": 3.521, "c": 8.375}, "sites": [["Li", "2a", 0.25, 0.25, 0.0258], ["Tl", "2a", 0.25, 0.25, 0.6812], ["O", "2b", 0.25, 0.75, 0.1155]], "relaxed_in": "r²SCAN+rVV10", "starting_structure": "a calculated one from the Open Quantum Materials Database"}, "ground_state": {"method": "r²SCAN+rVV10", "program": "dft", "energy_above_hull_meV_per_atom": 20, "magnetic_order": "none"}, "notes_on_the_results": {"notes": ["Every transition is moved up by 0.45 eV, which makes the least direct gap 1.60 eV, as in HSE06. The band gap in HSE06 is 1.20 eV, and without phonons nothing is absorbed between the two.", "The transition across r²SCAN+rVV10's least direct gap, at a point near k = (0, 0.41, 0), is weak: its Kane energy 2|p|²/m is 0.56 eV, as a mean over polarisations (0.00 along a, 1.7 along b and 0.00 along c). The first transition at that point whose mean Kane energy is 1 eV or more lies 0.70 eV higher.", "Some polarisation reaches 1 per μm at 1.60 eV, and at 2.11 eV all of them do, a spread of 0.51 eV. By axis, it is first reached at 2.06 eV along a, 1.60 eV along b and 2.11 eV along c.", "Up to 9 eV, the mean ε₂, smoothed by 0.1 eV, has peaks of 11 at 2.3 eV, 8.5 at 4.6 eV and 5.6 at 6.3 eV.", "Light of 589 nm lies above the direct gap, so the index there is the real part of a complex one, which we haven't tested and which can change fast with the wavelength. The mean index doesn't rise from 656 nm to 486, where it is 3.45 and 2.65, so it has no Abbe number.", "The mean indices, the absorption, its onsets and the efficiency are from n and k averaged over the three principal polarisations, whose permittivities are the eigenvalues of the complex tensor. The electronic permittivity is the mean of those eigenvalues in the static limit, and so needn't be the mean index squared. At 589 nm the three polarisations have indices of 3.54, 3.55 and 5.14, and coefficients 4πk/λ of 5.2, 0.94 and 39 per μm. Where the polarisations differ much, a real film or powder can be far from their mean, depending on its grains' size and orientation.", "Sunlight (AM1.5G) offers 39.8 mA/cm² above the band gap of 1.20 eV, of which a film 500 nm thick on a mirror, with no reflection at its front, absorbs 24.4 by direct transitions. With only the radiative loss of a perfect absorber with that gap, a film's efficiency would be 20.1%. With so indirect a gap a real film also absorbs with a phonon's help, as silicon does, and could be far more efficient.", "The remaining notes are on the crystal's structure and ground state.", "At its size, the gap in r²SCAN+rVV10 is typically 20 to 40% too narrow, by our tests, and can be under half the real one."]}, "run_times": {"this_property": ["HSE06 single point with band energies (6 atoms, 160 k-points, bands at 7 k-points): 16 s on 16 vCPUs (Intel Xeon).", "r²SCAN+rVV10 single point with independent-particle optics (6 atoms, 168 k-points, 84-point k-mesh for the optics, 43 bands, k·p interpolation between the k-points): 47 s on 4 vCPUs (Intel Xeon).", "r²SCAN+rVV10 single point with independent-particle optics (6 atoms, 168 k-points, 1 k-point for the optics, 9 empty bands): 20 s on 4 vCPUs (Intel Xeon).", "Together these used 8.7 vCPU-minutes."]}}